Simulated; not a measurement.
{"formula": "LaCeS2F2", "space_group": "P4mm", "property": "band gap", "method": {"name": "HSE06, without phonons or spin–orbit coupling", "program": "dft", "known_error": "We have no test on such magnets, and in our tests on 44 magnetic insulators of 3d metals HSE06 missed the measured gap by 0.7 eV on average."}, "notes": ["The remaining notes are on the crystal's structure and ground state.", "r²SCAN leaves the 4f electron of trivalent Ce at the Fermi level, which can make an insulator a metal. A partly filled 4f shell has several states in r²SCAN, and a calculation can end in one that is up to 0.1 eV per atom above the lowest.", "r²SCAN can choose the wrong magnetic order, or give one to a crystal that really has none."], "caution": "The crystal's structure or ground state is in some doubt; see the notes after the results.", "values": {"band_gap_eV": 2.17, "gap_type": "direct", "valence_top_at": "Γ", "conduction_bottom_at": "Γ", "least_direct_gap_eV": 2.17}, "structure": {"cell": {"a": 4.025, "c": 6.966}, "sites": [["La", "1a", 0, 0, 0], ["Ce", "1b", 0.5, 0.5, 0.4602], ["S", "1a", 0, 0, 0.5758], ["S", "1b", 0.5, 0.5, 0.8775], ["F", "2c", 0.5, 0, 0.2296]], "relaxed_in": "r²SCAN", "starting_structure": "a calculated one from the Open Quantum Materials Database"}, "ground_state": {"method": "r²SCAN", "program": "dft", "energy_above_hull_meV_per_atom": 1, "band_gap_eV": 0.33, "magnetic_order": "ferromagnetic", "kind_of_order_is_decided_in_this_method": false}, "notes_on_the_results": {"notes": ["Both edges belong to the majority spin.", "The remaining notes are on the crystal's structure and ground state.", "The magnetic order is undecided, since the lowest states are too close to rank with confidence.", "The gap depends on the order: in r²SCAN and on the same k-points, another state, with opposed spins and no net moment, has a gap that is 0.05 eV wider."]}, "run_times": {"this_property": ["HSE06 single point with band energies (6 atoms, 75 k-points, bands at 5 k-points, spin-polarised): 95 s on 16 vCPUs (AMD EPYC)."]}}